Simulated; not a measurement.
{"formula": "Nd2Ti2O7", "space_group": "P2_1", "property": "relaxed structure and ground state", "method": {"name": "r²SCAN+D4", "program": "our DFT code", "in_general": "The crystal is relaxed with density functional theory in our DFT code, a plane-wave PAW code, using r²SCAN+D4, with spin. That is r²SCAN, a meta-GGA functional, with the D4 correction for dispersion forces. DFT starts from a learned potential's guess (PET-MAD or PET-OMat) where that lies near the starting structure, and from the starting structure too where the guess goes far. A few collinear magnetic orders are tried wherever a moment survives, and the relaxation keeps the starting symmetry unless such an order lowers it. All this is at 0 K, for perfectly ordered crystals, without zero-point energy, spin–orbit coupling or a Hubbard U. D4 adds an attraction between pairs of atoms, whose strength goes by their elements, their numbers of neighbours and their estimated charges, and a term for triples. For many elements the pairs' strength can change abruptly with the number of neighbours, which put steps of up to 40 meV per atom in the energies of their measured crystals as we scaled the cells. Such steps turned up with Be, Na, Mg, K, Ca, Cr, Mn, Fe, Co, Ni, Rb, Sr, Tc, Ru, Pd, In, Sn, Cs, Ba, Eu, Re, Os, Tl and Pb, though seldom with some of them. Smaller ones, of up to about 7 meV per atom, also turned up with some of the other elements, most often Mo and W.", "caveats": ["Holding 4f in the core leaves false steps in formation energy. Beyond La's own error against measurement, our sesquioxides in plain r²SCAN are bound too weakly by 0.4 eV for each Pr, 0.25 for Nd and 0.1 for Sm, and too strongly by up to 0.1 for Tb to Er and 0.2 for Tm.", "The steps are smaller in alloys. The energy above competing phases mostly cancels these steps. A frozen 4f shell overstates the lanthanides' contraction. In our r²SCAN tests against measured cells, insulators' volumes were typically 2% too large with Pr or Nd and 1 to 2% too small with Dy to Tm, against 0.5% too large with Y, La or Lu.", "Our PAW files hold the 4f electrons of Nd in the core, as those of a trivalent ion, so its 4f moments and levels are left out unless a method treats that shell by name."]}, "notes": ["Nd is calculated as trivalent, with its 4f electrons held in the core, so their moment and levels are left out. Its PAW file is pslibrary's, regenerated by Quantum ESPRESSO 7.5's atomic code with an added f projector that was set by agreement with VASP.", "Holding 4f in the core leaves false steps in formation energy. Beyond La's own error against measurement, our sesquioxides in plain r²SCAN are bound too weakly by 0.4 eV for each Pr, 0.25 for Nd and 0.1 for Sm, and too strongly by up to 0.1 for Tb to Er and 0.2 for Tm. Gd's and Lu's, with 4f in the valence, are 0.15 and 0.2 too weak on that scale. The steps are smaller in alloys. The energy above competing phases mostly cancels these steps. A frozen 4f shell overstates the lanthanides' contraction. In our r²SCAN tests against measured cells, insulators' volumes were typically 2% too large with Pr or Nd and 1 to 2% too small with Dy to Tm, against 0.5% too large with Y, La or Lu."], "structure": {"cell": {"a": 7.66, "b": 5.476, "c": 13.061, "beta": 98.51}, "sites": [["Nd", "2a", 0.1452, 0, 0.0723], ["Nd", "2a", 0.2292, 0.5971, 0.4101], ["Nd", "2a", 0.2814, 0.1082, 0.6208], ["Nd", "2a", 0.3509, 0.5684, 0.8829], ["Ti", "2a", 0.0315, 0.5931, 0.6196], ["Ti", "2a", 0.0733, 0.0676, 0.8205], ["Ti", "2a", 0.4145, 0.5601, 0.1742], ["Ti", "2a", 0.4719, 0.0948, 0.3779], ["O", "2a", 0.0225, 0.9097, 0.6832], ["O", "2a", 0.0427, 0.3339, 0.5193], ["O", "2a", 0.0782, 0.8001, 0.9061], ["O", "2a", 0.1162, 0.3971, 0.7277], ["O", "2a", 0.1302, 0.2847, 0.9289], ["O", "2a", 0.1741, 0.6601, 0.1954], ["O", "2a", 0.2228, 0.0415, 0.3908], ["O", "2a", 0.2729, 0.6828, 0.5921], ["O", "2a", 0.3271, 0.0027, 0.8063], ["O", "2a", 0.3734, 0.2773, 0.1114], ["O", "2a", 0.4094, 0.7684, 0.0583], ["O", "2a", 0.4328, 0.4137, 0.3184], ["O", "2a", 0.4676, 0.3347, 0.521], ["O", "2a", 0.4975, 0.4012, 0.7307]], "relaxed_in": "r²SCAN+D4", "starting_structure": "a measured one from the Crystallography Open Database", "before_relaxation": {"space_group": "P2_1", "cell": {"a": 7.675, "b": 5.464, "c": 13.002, "beta": 98.52}, "sites": [["Nd", "2a", 0.1452, 0, 0.075], ["Nd", "2a", 0.2282, 0.5898, 0.4069], ["Nd", "2a", 0.2805, 0.0981, 0.6186], ["Nd", "2a", 0.3513, 0.5608, 0.887], ["Ti", "2a", 0.0334, 0.5855, 0.6184], ["Ti", "2a", 0.0757, 0.0625, 0.8209], ["Ti", "2a", 0.4148, 0.5558, 0.1749], ["Ti", "2a", 0.4702, 0.0869, 0.3793], ["O", "2a", 0.0253, 0.9017, 0.6845], ["O", "2a", 0.0409, 0.3184, 0.5204], ["O", "2a", 0.0774, 0.7931, 0.906], ["O", "2a", 0.1133, 0.3896, 0.7285], ["O", "2a", 0.1269, 0.2816, 0.9298], ["O", "2a", 0.1746, 0.6526, 0.1954], ["O", "2a", 0.2248, 0.0368, 0.3923], ["O", "2a", 0.2725, 0.6719, 0.5911], ["O", "2a", 0.326, 0.0028, 0.8067], ["O", "2a", 0.3756, 0.2769, 0.1078], ["O", "2a", 0.4073, 0.7676, 0.0586], ["O", "2a", 0.4338, 0.4062, 0.3188], ["O", "2a", 0.4694, 0.3203, 0.519], ["O", "2a", 0.4999, 0.3955, 0.7305]]}}, "values": {"volume_Å3_per_atom": 12.31, "density_g_per_cm3": 6.08, "formation_energy_eV_per_atom": -3.653, "band_gap_eV": 3.37, "least_direct_gap_eV": 3.37, "magnetic_order_without_4f_moments": "none"}, "measured": ["Measured at 293 K: a = 7.675 Å, b = 5.464 Å, c = 13.002 Å and β = 98.52° (Ishizawa et al., Acta Crystallographica E, 2013; COD 2237725). The relaxed volume is 0.5% larger. In the measured cell, the relaxed fractional coordinates put every atom within 0.07 Å of its measured place."], "notes_on_the_results": {"notes": ["Relaxed Nd₂Ti₂O₇: space group P2_1, 44 atoms in the primitive cell, 12.31 Å³ per atom, 6.08 g/cm³", "Neighbours: Nd1 has 7 O at 2.31 to 2.45 Å. Nd2 has 9 O at 2.33 to 2.79 Å [1 more O at 3.05 Å]. Nd3 has 9 O (8 at 2.36 to 2.58 and 1 at 2.99 Å) [3 more O at 3.17 to 3.23 Å]. Nd4 has 8 O at 2.39 to 2.67 Å [1 more O at 3.25 Å]. Ti1, Ti3 and Ti4 have 6 O (5 at 1.76 to 2.03 and 1 at 2.25 to 2.29 Å) [TiO₆ octahedron, uneven bonds, angles 78 to 104°]. Ti2 has 6 O at 1.84 to 2.22 Å [TiO₆ octahedron, uneven bonds, angles 82 to 102°]. O1, O8, O9 and O12 have 2 Ti at 1.92 to 2.03 Å (136 to 157° apart) and 2 Nd at 2.33 to 2.58 Å. O2 and O13 have 2 Ti (1 at 1.94 to 1.95 and 1 at 2.25 to 2.29 Å) and 3 Nd at 2.41 to 2.73 Å. O3, O5 and O11 have 1 Ti at 1.84 to 1.89 Å and 3 Nd at 2.41 to 2.52 Å. O4 and O14 have 2 Ti (1 at 1.81 to 1.82 and 1 at 2.22 to 2.29 Å) (147° apart) and 2 Nd at 2.56 to 2.67 Å. O6 has 2 Ti at 1.94 and 1.98 Å (146° apart) and 2 Nd at 2.45 and 2.79 Å. O7 has 2 Ti at 1.95 and 1.96 Å (161° apart) and 3 Nd (1 at 2.45, 1 at 2.99 and 1 at 3.05 Å). O10 has 1 Ti at 1.76 Å and 2 Nd at 2.31 and 2.39 Å. The shortest Nd–Ti distance is 3.26 Å, Ti–Ti 3.66 Å and Nd–Nd 3.82 Å.", "Formation energy: −3.653 eV per atom, from double hcp Nd (space group P6_3/mmc), ω-Ti (space group P6/mmm; r²SCAN+D4 puts this form 18 meV per atom lower than hcp Ti) and O₂ molecules.", "Magnetism: no moments survive from a start with parallel spins. Nd's 4f moment is left out, since its 4f electrons are held in the core.", "Band gap (r²SCAN+D4): 3.37 eV, direct, at Γ."]}, "run_times": {"this_calculation": ["The learned potential PET-OMat, first guess at the structure, which DFT may not use (44 atoms): 14 s on 4 vCPUs (AMD EPYC).", "Our DFT code, r²SCAN+D4 single point, 2 runs (44 atoms): 23 s (18 k-points, spin-polarised) and 33 s (80 k-points) on 16 vCPUs (AMD EPYC).", "Our DFT code, r²SCAN+D4 relaxation (44 atoms, 18 k-points, 7 steps): 21 s on 16 vCPUs (AMD EPYC).", "Our DFT code, r²SCAN+D4 single point with band energies, 2 runs (44 atoms, 18 k-points): 14 s (bands at 6 k-points) and 43 s (bands at 71 k-points) on 16 vCPUs (AMD EPYC).", "Together these used 37 vCPU-minutes."]}}